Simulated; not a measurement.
{"formula": "Tl4YAc3S8", "space_group": "R-3m", "property": "orbital make-up of the electronic states", "method": {"name": "r²SCAN+rVV10, with Löwdin's projections of the states", "program": "our DFT code", "known_error": "In our tests on 61 crystals, our DFT code and VASP agreed within 0.05 eV on a centre and 1 point on a share nine times in ten, but another choice of orbitals often changes a share by 10 to 60% of itself, and typically moves a centre by 0.1 eV, or by 0.3 for an early metal's d and 0.7 for a metal's p."}, "notes": ["Our DFT code projects the states on free atoms' orbitals, made orthogonal by Löwdin's method, and our own script averages over energy, so counts and shares are approximate.", "A shell's centre is the mean energy of the middle 80% of its filled states, over all its element's atoms, and its marks are the means around their 10% and 90% points. Its count includes its share of the bonds, so a formally empty shell has one too.", "Energies are from the valence-band top, and states are counted down to −12 eV, or −17 for Tl 6s, Tl 6p, Y 4d, Ac 6d and S 3p. A shell may have gaps between its marks, so its centre is a mean and needn't be a level. Weight in a distant band can pull a mark far out, and the centre too.", "The shares of the highest filled and the lowest empty state are means over any states that are degenerate with them. Those within 0.3 eV can differ, since a flatter band nearby can outweigh that state.", "The rest of the states lies in shells that aren't named, such as most elements' outer s, or in no orbital, as between the atoms. Most metals' empty p shells aren't projected on, so their neighbours' counts and shares take in part of that weight.", "The d shells of Y and Ac are wide enough to take in part of the neighbours' states, so their weight in the filled states can be too high.", "The f shell of Ac is empty in the free atom, so its count is mixed in from other states, and its weight in the filled states depends much on the projection.", "r²SCAN puts the empty f levels of Ac too low, so their share of the lowest empty states can be too high.", "These states are calculated without spin–orbit coupling, which would split Tl 6p.", "The remaining notes are on the crystal's structure and ground state.", "The gap in r²SCAN+rVV10 is typically 20 to 30% too narrow, by our tests.", "With spin–orbit coupling a gap in r²SCAN+rVV10 is usually too narrow, so it needn't be nearer the real one than the gap without."], "structure": {"cell": {"a": 8.612, "c": 22.105}, "sites": [["Tl", "3a", 0, 0, 0], ["Tl", "9e", 0.5, 0, 0], ["Y", "3b", 0, 0, 0.5], ["Ac", "9d", 0.5, 0, 0.5], ["S", "6c", 0, 0, 0.2392], ["S", "18h", 0.1575, 0.8425, 0.5694]], "relaxed_in": "r²SCAN+rVV10", "starting_structure": "a calculated one from the Alexandria database"}, "values": {"filled_shells": {"Tl 6s": {"electrons_per_atom": 1.9, "centre_eV": -4.25, "lower_mark_eV": -5.6, "upper_mark_eV": -0.8}, "Tl 6p": {"electrons_per_atom": 0.9, "centre_eV": null, "lower_mark_eV": null, "upper_mark_eV": -1.6}, "Y 4d": {"electrons_per_atom": 1.6, "centre_eV": null, "lower_mark_eV": null, "upper_mark_eV": -1.3}, "Ac 6d": {"electrons_per_atom": 1.8, "centre_eV": null, "lower_mark_eV": null, "upper_mark_eV": -1.3}, "Ac 5f": {"electrons_per_atom": 0.5, "centre_eV": -3.08, "lower_mark_eV": -10.9, "upper_mark_eV": -1.0}, "S 3p": {"electrons_per_atom": 4.7, "centre_eV": -2.07, "lower_mark_eV": -3.6, "upper_mark_eV": -1.0}}, "shares_within_0.3_eV_of_the_valence_band_top_percent": {"S 3p": 68, "Tl 6s": 21, "Ac 5f": 6, "Ac 6d": 1, "Tl 6p": 1, "the rest": 3}, "shares_within_0.3_eV_of_the_conduction_band_bottom_percent": {"Ac 6d": 31, "Tl 6p": 26, "Y 4d": 14, "S 3p": 13, "Ac 5f": 4, "the rest": 12}, "shares_of_the_highest_filled_state_percent": {"S 3p": 70, "Tl 6s": 21, "Ac 5f": 7, "the rest": 2}, "shares_of_the_lowest_empty_state_percent": {"Ac 6d": 38, "Y 4d": 16, "Tl 6p": 15, "S 3p": 12, "the rest": 19}}, "ground_state": {"method": "r²SCAN+rVV10", "program": "our DFT code", "energy_above_hull_meV_per_atom": 54, "magnetic_order": "none"}, "notes_on_the_results": {"notes": ["Part of Tl 6p lies far down, among the s bands, which pull its lower mark down to −12.2 eV, and can pull its centre too, which comes out at −4.02 eV, so neither is given as a value.", "Part of Y 4d lies far down, among the s bands, which pull its lower mark down to −11.4 eV, and can pull its centre too, which comes out at −3.28 eV, so neither is given as a value.", "Part of Ac 6d lies far down, among the s bands, which pull its lower mark down to −12.1 eV, and can pull its centre too, which comes out at −4.09 eV, so neither is given as a value."]}, "run_times": {"this_property": ["Our DFT code, r²SCAN+rVV10 single point with density of states (16 atoms, 4×4×4 k-mesh, 8×8×8 k-mesh for the density of states): 67 s on 16 vCPUs (Intel Xeon)."]}}